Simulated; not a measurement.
{"formula": "LiPtCl4", "space_group": "C2/c", "property": "electric field gradients and quadrupole couplings", "method": {"name": "r²SCAN+rVV10", "program": "dft", "known_error": "In our tests on 74 crystals, none a known magnet or with a U, 83 quadrupole couplings lay typically 10% from the measured ones, but small ones can be far off, and in four salts with nearly degenerate d orbitals Fe's Mössbauer splittings were mostly 1.6 to 3 times too large."}, "notes": ["The gradients are for atoms at rest. Vzz is the tensor's principal value of largest size. A coupling is the size of eQVzz/h, for the isotope's tabulated quadrupole moment Q (Stone, IAEA, INDC(NDS)-0833, 2021). A site's number counts its element's sites in the structure's order.", "Spin–orbit coupling is left out, which can move the gradients at and beside Pt. In our tests it moved some heavy elements' by next to nothing, and Bi's in Bi₂Se₃ by over half.", "The gradients are those of the magnetic state, whose order, uneven filling of the orbitals or slight distortion can give a site a gradient or an asymmetry that the structure's symmetry forbids. Where it makes a site's atoms differ, the largest is given. An NQR line leaves out the hyperfine field of that order, which would split it.", "The remaining notes are on the crystal's structure and ground state.", "Without a U, the gap in r²SCAN+rVV10 of a compound with moments on an open d shell can be several times too narrow.", "The magnetic orders were compared without spin–orbit coupling, which is strong on Pt, and can change which is lowest.", "r²SCAN+rVV10 can choose the wrong magnetic order, or give one to a crystal that really has none."], "caution": "Some of these results are doubtful; see the notes after them.", "structure": {"cell": {"a": 15.126, "b": 3.671, "c": 12.297, "beta": 131.73}, "sites": [["Li", "4e", 0, 0.4866, 0.25], ["Pt", "4a", 0, 0, 0], ["Cl", "8f", 0.1171, 0.0121, 0.9398], ["Cl", "8f", 0.1217, 0.4394, 0.179]], "relaxed_in": "r²SCAN+rVV10", "starting_structure": "a calculated one from the Alexandria database"}, "values": {"sites": {"Li": {"Vzz_1e21_V_per_m2": 0.039, "asymmetry": 0.0, "isotope": "7Li", "quadrupole_coupling_size_MHz": 0.038, "highest_NQR_line_MHz": 0.019}, "Pt": {"Vzz_1e21_V_per_m2": null}, "Cl1": {"Vzz_1e21_V_per_m2": 23.4, "asymmetry": 0.04, "Vzz_axis": "towards a neighbouring Pt", "isotope": "35Cl", "quadrupole_coupling_size_MHz": 46.1, "highest_NQR_line_MHz": 23.1}, "Cl2": {"Vzz_1e21_V_per_m2": -16.8, "asymmetry": 1.0, "isotope": "35Cl", "quadrupole_coupling_size_MHz": 33.3, "highest_NQR_line_MHz": 19.2}}}, "ground_state": {"method": "r²SCAN+rVV10", "program": "dft", "energy_above_hull_meV_per_atom": 68, "magnetic_order": "antiferromagnetic"}, "notes_on_the_results": {"notes": ["In 10²¹ V/m², Vzz comes out as −5.81 (asymmetry 0.55) at Pt. That isn't given as a value, since it's what is left of large parts that cancel, on which our codes have disagreed.", "By Löwdin's projections, Cl1's p orbital along the axis of Vzz holds 1.57 electrons, and the two across it 1.95 each on average; Cl2's p orbital along the axis of Vzz holds 1.96 electrons, and the two across it 1.69 each on average. These counts move charge from anions to cations, so they compare only between sites with like neighbours, and to about 0.03 electron. In our tests such counts followed large changes of a gradient, but not always those of about 10%.", "Where the asymmetry is near 1, Vzz's sign and axis say little."]}, "run_times": {"this_property": ["r²SCAN+rVV10 single point with electric field gradients (48 atoms, 48 k-points, spin-polarised): 3.4 min on 16 vCPUs (Intel Xeon).", "r²SCAN+rVV10 single point (48 atoms, 48 k-points, spin-polarised): 3.8 min on 16 vCPUs (Intel Xeon).", "Together these used 1.9 vCPU-hours."]}}